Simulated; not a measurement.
{"formula": "Bi0.75Eu0.25VO4", "space_group": "I4_1/amd", "property": "random alloy", "of": {"alloy": "Bi1-xEuxVO4", "x": 0.25}, "method": {"name": "r²SCAN on a special quasirandom cell of 96 atoms, at 0 K and without the entropy of mixing; the gap is HSE06's without spin–orbit coupling, from that cell's highest filled level to its lowest empty one", "program": "The DFT code, and icet 4.0 for the arrangement", "known_error": "We have no test on such magnets, and in our tests on 44 magnetic insulators of 3d metals HSE06 missed the measured gap by 0.7 eV on average."}, "notes": ["The gap is that of one small arrangement, whose outermost levels may lie on a few atoms, so it can differ in a larger cell.", "In our tests two codes' mixing energies differed by up to 1.3 meV per atom, which here would be 0.04 eV in the interaction parameter.", "r²SCAN can choose the wrong magnetic order for an end member, or give one to a crystal that really has none.", "Spin–orbit coupling is left out, which may narrow the gap.", "The cell holds only 4 Eu atoms, so it is a rough stand-in for a random alloy.", "The distances are means over each shared site's 8 nearest atoms.", "r²SCAN puts Eu's filled 4f levels too high, which narrows the gap of a compound of divalent Eu or closes it, and its volume can be 5% too small. It also binds trivalent Eu too weakly, by about 0.6 eV for each Eu atom beyond its usual error, in our test against measurement."], "caution": "Some of these results are doubtful; see the notes after them.", "structure": {"origin_choice": 2, "cell": {"a": 7.291, "c": 6.42}, "sites": [[{"Bi": 0.75, "Eu": 0.25}, "4a", 0, 0.75, 0.125], ["V", "4b", 0, 0.25, 0.375], ["O", "16h", 0, 0.069, 0.2051]], "relaxed_in": "r²SCAN", "starting_structure": "one between the relaxed BiVO4 and EuVO4, both begun in the structure of BiVO4, which is a measured one from the Crystallography Open Database"}, "values": {"band_gap_eV": 2.75, "mixing_energy_meV_per_atom": 0.6, "interaction_parameter_eV_per_shared_site": 0.019, "formation_energy_eV_per_atom": -2.331, "net_spin_moment_μB_per_atom": 0.25, "mean_sizes_of_spin_moments_in_atomic_spheres_μB": {"Eu": 5.94}, "density_g_per_cm3": 6.03, "volume_Å3_per_atom": 14.22, "volume_above_vegards_law_percent": 0.0, "mean_nearest_neighbour_distances_Å": {"Bi–O": 2.44, "Eu–O": 2.42}}, "ground_state": {"method": "r²SCAN", "program": "dft", "energy_above_hull_meV_per_atom": 1}, "notes_on_the_results": {"notes": ["Those differ slightly, which adds to the error of any difference between the runs, and can by itself fail a check.", "The cell's spins were started in the ferromagnetic order that was found for EuVO4. No other start was tried, so a lower state may exist, and a real alloy's spins may be disordered. The mixing energy is taken from each end member's own lowest state, which for BiVO4 has no moments.", "The structure is the supercell's average, in BiVO4's symmetry, and the atoms lie up to 0.05 Å from its sites. A learned potential took the relaxation's first steps, and DFT finished it.", "The formation energy is relative to rhombohedral Bi, distorted bcc Eu (antiferromagnetic in r²SCAN), bcc V and O₂ molecules.", "Another structure of this formula, one built by analogy with a form of SrCe₃V₄O₁₆, in space group P-4m2, lies 5 meV per atom above the crystal, which counts as a tie, and has nearly the same volume.", "Its Eu has a moment of about 6 μB, which marks it as trivalent, or nearly so. The real trivalent ion has no moment in its ground state, since its orbital moment, which is left out here, cancels its spin. r²SCAN also puts its one empty majority-spin 4f level at or just above the Fermi level, which closes any real gap or makes it far too narrow."]}, "run_times": {"this_property": ["r²SCAN single point, 3 runs (12 atoms): from 4 s (4×4×4 k-mesh, spin-polarised) to 7 s (32 k-points) on 4 vCPUs, summing to 18 s.", "r²SCAN relaxation (12 atoms, 4×4×4 k-mesh, 7 steps): 8 s on 4 vCPUs (AMD EPYC).", "r²SCAN single point with band energies, 3 runs (12 atoms, 4×4×4 k-mesh): from 6 s (bands at 61 k-points) to 9 s (bands at 32 k-points) on 4 vCPUs, summing to 23 s.", "r²SCAN+SOC single point with band energies, 2 runs (12 atoms, 32 k-points): 28 s (bands at 13 k-points) and 35 s (with a search for the band edges over many further k-points) on 4 vCPUs (Intel Xeon Platinum 8488C).", "The learned potential PET-OMat, first guess at the structure, which DFT may not use (12 atoms): 14 s on 4 vCPUs (AMD EPYC).", "r²SCAN single point, 18 runs (spin-polarised): from 25 s (12 atoms, 4×4×4 k-mesh, light settings) to 5.7 min (24 atoms, 48 k-points, light settings) on 4 vCPUs (Intel Xeon), summing to 27 min.", "r²SCAN single point, 3 runs (spin-polarised): from 28 s to 1.9 min (both of those: 24 atoms, 64 k-points, light settings) on 16 vCPUs, summing to 3.1 min.", "r²SCAN relaxation, 4 runs (spin-polarised): from 38 s (12 atoms, 4×4×4 k-mesh, 7 steps) to 63 s (24 atoms, 54 k-points, 8 steps) on 16 vCPUs, summing to 3.3 min.", "r²SCAN single point, 7 runs (spin-polarised): from 6 s (24 atoms, 32 k-points, light settings) to 2.9 min (96 atoms, 3×3×3 k-mesh) on 16 vCPUs, summing to 4.0 min.", "r²SCAN single point, 8 runs (12 atoms, spin-polarised): from 13 s (4×4×4 k-mesh, light settings) to 56 s (6×6×6 k-mesh) on 4 vCPUs (Intel Xeon), summing to 3.2 min.", "r²SCAN relaxation, 5 runs (spin-polarised): from 12 s (12 atoms, 5×5×5 k-mesh, 7 steps) to 15 min (96 atoms, 3×3×3 k-mesh, 5 steps) on 16 vCPUs, summing to 16 min.", "r²SCAN single point with band energies, 7 runs (spin-polarised): from 8 s (12 atoms, 6×6×6 k-mesh, bands at 10 k-points) to 22 min (96 atoms, 3×3×3 k-mesh, bands at 63 k-points) on 16 vCPUs, summing to 42 min.", "The learned potential PET-OMat, relaxations of the shaken end members, with the choice of their supercell (96 atoms): 32 s on 4 vCPUs (Intel Xeon).", "icet and the learned potential PET-OMat, search for a special quasirandom structure, and its relaxation to start DFT from (96 atoms): 29 s on 4 vCPUs (Intel Xeon).", "HSE06 single point with band energies (96 atoms, 8 k-points, bands at 3 k-points, spin-polarised): 21 min on 32 vCPUs (Intel Xeon).", "Together these used 32 vCPU-hours.", "Of these, the runs added for a random alloy's supercell (methods run: r²SCAN, a learned potential, HSE06) used 31 vCPU-hours.", "A calculation may also rest on runs that weren't added for it.", "Its runs, timed or not, include those on its pure end members."]}}